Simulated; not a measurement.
{"formula": "BaS3", "space_group": "P2_12_12", "property": "electric field gradients and quadrupole couplings", "method": {"name": "r²SCAN+rVV10", "program": "dft", "known_error": "In our tests on 74 crystals, 83 quadrupole couplings of various elements lay typically 10% from the measured ones, and within 25% four times in five, though small ones can be far off."}, "notes": ["The gradients are for atoms at rest. Vzz is the tensor's principal value of largest size. A coupling is the size of eQVzz/h, for the isotope's tabulated quadrupole moment Q (Stone, IAEA, INDC(NDS)-0833, 2021). A site's number counts its element's sites in the structure's order.", "The remaining notes are on the crystal's structure and ground state.", "A real form can lie above another if it is made at high pressure or temperature. DFT can also misrank two forms, as r²SCAN puts rutile above anatase, and hcp Co above bcc.", "The gap in r²SCAN+rVV10 is typically 20 to 30% too narrow, by our tests."], "values": {"sites": {"Ba1": {"Vzz_1e21_V_per_m2": -1.97, "asymmetry": 0.56, "isotope": "137Ba", "quadrupole_coupling_size_MHz": 11.2, "highest_NQR_line_MHz": 5.89}, "Ba2": {"Vzz_1e21_V_per_m2": -3.92, "asymmetry": 0.36, "isotope": "137Ba", "quadrupole_coupling_size_MHz": 22.4, "highest_NQR_line_MHz": 11.4}, "S1": {"Vzz_1e21_V_per_m2": -28.1, "asymmetry": 0.48, "Vzz_axis": "at 89° to its shortest bond (to S)", "isotope": "33S", "quadrupole_coupling_size_MHz": 47.1, "highest_NQR_line_MHz": 24.5}, "S2": {"Vzz_1e21_V_per_m2": 26.8, "asymmetry": 0.1, "Vzz_axis": "towards a neighbouring S", "isotope": "33S", "quadrupole_coupling_size_MHz": 45.0, "highest_NQR_line_MHz": 22.5}, "S3": {"Vzz_1e21_V_per_m2": 25.7, "asymmetry": 0.11, "Vzz_axis": "towards a neighbouring S", "isotope": "33S", "quadrupole_coupling_size_MHz": 43.1, "highest_NQR_line_MHz": 21.6}}}, "structure": {"cell": {"a": 8.424, "b": 9.987, "c": 5.043}, "sites": [["Ba", "2a", 0, 0, 0.0142], ["Ba", "2b", 0, 0.5, 0.9727], ["S", "4c", 0.1861, 0.2092, 0.5925], ["S", "4c", 0.2447, 0.0076, 0.5308], ["S", "4c", 0.2499, 0.2491, 0.9857]], "relaxed_in": "r²SCAN+rVV10", "starting_structure": "a calculated one from the Materials Project"}, "ground_state": {"method": "r²SCAN+rVV10", "program": "dft", "energy_above_hull_meV_per_atom": 59, "magnetic_order": "none"}, "notes_on_the_results": {"notes": ["By Löwdin's projections, S1's p orbital along the axis of Vzz holds 1.84 electrons, and the two across it 1.15 each on average; S2's p orbital along the axis of Vzz holds 1.03 electrons, and the two across it 1.73 each on average; S3's p orbital along the axis of Vzz holds 1.04 electrons, and the two across it 1.72 each on average. These counts move charge from anions to cations, so they compare only between sites with like neighbours, and to about 0.03 electron. In our tests such counts followed large changes of a gradient, but not always those of about 10%.", "The remaining notes are on the crystal's structure and ground state.", "The crystal lies 59 meV per atom above another structure of this formula, one from the Materials Project in space group P-42_1m."]}, "run_times": {"this_property": ["r²SCAN+rVV10 single point with electric field gradients (16 atoms, 96 k-points): 9 s on 16 vCPUs (AMD EPYC).", "r²SCAN+rVV10 single point (16 atoms, 96 k-points): 14 s on 16 vCPUs (AMD EPYC).", "Together these used 6.1 vCPU-minutes."]}}